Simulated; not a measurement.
{"formula": "Sr3MgIr2O9", "space_group": "P-3m1", "property": "plasma frequency and Fermi velocity", "method": {"name": "r²SCAN", "program": "The DFT code and BoltzTraP2 26.3.1", "known_error": "In our tests on 28 metals, its plasma frequencies missed the measured ones by 13% in the median and were mostly too high, most of all in the magnets Fe and FeSn, at 1.7 and 2.6 times the measured."}, "notes": ["BoltzTraP2 interpolated the bands from 449 irreducible k-points. The sums over the Fermi surface are at 300 K, without spin–orbit coupling. The plasma frequency is Drude's, unscreened. All electrons are taken to have one mean free path λ, which isn't calculated. Correlations that make electrons heavier are left out.", "These are the figures of the magnetic order that is given, and can change much with that order.", "The remaining notes are on the crystal's structure and ground state.", "Without a U, r²SCAN can turn an insulating oxide or halide with moments into a metal.", "The magnetic orders were compared without spin–orbit coupling, which is strong on Ir, and can change which is lowest.", "r²SCAN can give a metal moments that are too large, or that the real one lacks, and can choose the wrong order."], "caution": "Some of these results are doubtful; see the notes after them.", "structure": {"cell": {"a": 5.58, "c": 6.843}, "sites": [["Sr", "1a", 0, 0, 0], ["Sr", "2d", "1/3", "2/3", 0.3445], ["Mg", "1b", 0, 0, 0.5], ["Ir", "2d", "1/3", "2/3", 0.8324], ["O", "3e", 0.5, 0, 0], ["O", "6i", 0.1708, 0.8292, 0.6721]], "relaxed_in": "r²SCAN", "starting_structure": "a calculated one from the Alexandria database"}, "values": {"plasma_frequency_eV": 1.91, "rms_fermi_velocity_1e5_m_per_s": 3.35, "resistivity_times_mean_free_path_1e-16_ohm_m2": 45.4, "lowest_plasma_frequency_eV": 0.15, "highest_plasma_frequency_eV": 2.34, "resistivity_times_mean_free_path_along_best_axis_1e-16_ohm_m2": 30.3, "resistivity_times_mean_free_path_along_worst_axis_1e-16_ohm_m2": null}, "ground_state": {"method": "r²SCAN", "program": "dft", "energy_above_hull_meV_per_atom": 11, "magnetic_order": "antiferromagnetic"}, "notes_on_the_results": {"notes": ["The plasma frequency is 2.34 eV in the ab plane and 0.15 along c, with a root mean square of 1.91. On their own k-mesh, these sums have 0.15 states per eV and atom at the Fermi level.", "The resistivity times λ is 30.3 × 10⁻¹⁶ Ω m² in the ab plane and 5800 along c, with a harmonic mean of 45.4. A product of over 999 isn't given as a value, since it is only rough, and the k-mesh's noise can make it far too low.", "A plasma frequency under 0.2 eV may be mostly the k-mesh's noise.", "The remaining notes are on the crystal's structure and ground state.", "The Ir ions lie on a symmetry axis and, by a rough count from the net moment, may have their d level partly filled, and no run started from a Jahn–Teller distortion that alternates from ion to ion. So r²SCAN could have missed a gap that needs such a distortion, or an order of the orbitals or charges.", "Spin–orbit coupling takes the ground state's density of states at the Fermi level from 0.16 to 0.20 per eV per atom.", "By the formula's charges, its Ir has four 5d electrons, and in an octahedron spin–orbit coupling usually leaves such an ion with no moment (J = 0). So the real crystal may well have no moments on Ir, and no order of them. In our tests K₂OsBr₆ and Ba₂YIrO₆ kept their moments even with the coupling, though both are really non-magnetic (Warzanowski et al., doi:10.1103/PhysRevB.108.125120, 2023; and Hammerath et al., arXiv:1707.06027, 2017)."]}, "run_times": {"this_property": ["r²SCAN single point with band energies, 7 runs (30 atoms, 243 k-points, spin-polarised): from 29 s (bands at 31 k-points) to 2.0 min (bands at 320 k-points) on 16 vCPUs (AMD EPYC), summing to 9.5 min.", "BoltzTraP2, band interpolation and Boltzmann transport, 4 runs (30 atoms, 14 bands): from 4 s (31 irreducible k-points) to 5 s (204 irreducible k-points) on 4 vCPUs (Intel Xeon), summing to 17 s.", "Together these used 2.6 vCPU-hours."]}}